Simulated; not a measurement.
{"material": "amorphous Hf₀.₇Ca₀.₃O₁.₇ on GaN", "family": "amorphous insulators on GaN and silicon carbide", "design": {"channel": "GaN", "host": "Hf", "guest": "Ca", "share": 0.3, "nitrogen": 0}, "what": "one periodic stack of amorphous Hf₀.₇Ca₀.₃O₁.₇ and GaN(0001), with two interfaces", "formula": "Ca12Ga120Hf28H18N120O77", "method": "Quenched from the melt with the learned potential PET-MAD, and partly relaxed in r²SCAN with the channel's inner planes held. The barriers use this stack's line-up, HSE06 edges for the channel, and dielectric-dependent PBE0 edges for the vibrating glass. The channel is two mirrored halves, whose backs are capped with hydrogen and face each other across a gap.", "check_against_measurements": {"summary": "Barriers for holes were compared with 18 photoemission values from three groups, mostly of simple oxides on GaN. A change of insulator within one group's values was 0.63 eV off, against 1.03 eV for predicting no change, but among the metal oxides alone it was hardly better than predicting no change. Barriers for electrons failed the same check (1.6 eV off, no better than no change), and oxynitrides, the interface's own dipole and the other properties are unchecked.", "properties": {"barrier for holes": {"bar": "missed, with an error in a change of 0.63 eV, where 0.5 was allowed and predicting no change gives 1.03", "least_change_taken_as_resolved": "0.65 eV"}}, "failed": {"barrier for electrons": "an error in a change of 1.63 eV, against a bar of 0.50 and 1.60 for predicting no change"}}, "known_limit": "Against 12 measured cases on GaN and SiC, ten of this method's conduction edges were within about 0.8 eV, as often high as low. MgO's was about 3 eV too low, and that of an oxide of Al and Ti 1.5 eV too high. So a change in the barrier for electrons between insulators was no better than predicting none.", "caveats": ["By our own rule, a cell is partly crystallised if its cations' strongest Bragg peak is over half a perfect crystal's. Glassy ones have 0.15 to 0.4 of it, and some lie between.", "The hybrid's gaps of these glasses can miss those of real films by about 2 eV either way. Silica's is 9.9 eV against a measured 8.9 (Afanas'ev and Stesmans, 2000), and MgO's barriers on GaN are 2.3 eV for holes and 0.1 for electrons, against a measured 1.2 and 2.8 (Supardan and colleagues, 2019)."], "against_photoemission": "This very pair wasn't compared. In the check's HfO₂ on GaN, the barrier for holes is 0.31 eV above the median of 2 series of measurements (whose values span 1.3 eV). This design may miss by another amount.", "quench_ps": 13.8, "partly_crystallised": false, "strongest_bragg_peak_of_the_cations": 0.264, "barriers_ev": {"electrons": 2.114, "holes": 1.043}, "r2scan_gap_at_one_k_point_ev": 2.423, "largest_force_left_ev_angstrom": 0.249, "structure_from_learned_potential": {"lattice_angstrom": [[9.567, 5.524, 0.0], [-9.567, 5.524, 0.0], [0.0, 0.0, 47.556]], "sites_fractional": [["Ga", 0.996, 0.5014, 0.5898], ["Ga", 0.1579, 0.8346, 0.592], ["Ga", 0.9928, 0.9979, 0.5909], ["Ga", 0.1624, 0.3314, 0.5827], ["Ga", 0.3224, 0.6666, 0.5898], ["Ga", 0.3308, 0.1668, 0.5915], ["Ga", 0.4955, 0.4987, 0.5903], ["Ga", 0.6581, 0.8317, 0.5884], ["Ga", 0.4942, 0.0007, 0.5922], ["Ga", 0.6603, 0.3327, 0.5888], ["Ga", 0.8267, 0.6638, 0.5912], ["Ga", 0.8278, 0.1617, 0.591], ["N", 0.1592, 0.6679, 0.5765], ["N", 0.3279, 0.9993, 0.5774], ["N", 0.1637, 0.1647, 0.5766], ["N", 0.3287, 0.501, 0.5763], ["N", 0.4912, 0.8333, 0.5767], ["N", 0.4946, 0.3333, 0.5765], ["N", 0.661, 0.6653, 0.5764], ["N", 0.8263, 0.9981, 0.5763], ["N", 0.6621, 0.1649, 0.577], ["N", 0.8281, 0.4985, 0.5763], ["N", 0.9922, 0.8314, 0.5767], ["N", 0.9945, 0.3311, 0.5766], ["Ga", 0.1657, 0.6676, 0.5356], ["Ga", 0.3327, 0.9993, 0.5363], ["Ga", 0.1667, 0.1642, 0.5349], ["Ga", 0.3349, 0.502, 0.5347], ["Ga", 0.499, 0.8342, 0.5356], ["Ga", 0.4991, 0.3331, 0.5355], ["Ga", 0.6669, 0.6667, 0.5355], ["Ga", 0.8328, 0.9999, 0.5355], ["Ga", 0.6655, 0.1657, 0.5359], ["Ga", 0.8325, 0.5004, 0.5354], ["Ga", 0.9991, 0.8326, 0.536], ["Ga", 0.9973, 0.333, 0.5347], ["N", 0.0, 0.5, 0.5219], ["N", 0.1667, 0.8333, 0.5219], ["N", 0.0, 0.0, 0.5219], ["N", 0.1667, 0.3333, 0.5219], ["N", 0.3333, 0.6667, 0.5219], ["N", 0.3333, 0.1667, 0.5219], ["N", 0.5, 0.5, 0.5219], ["N", 0.6667, 0.8333, 0.5219], ["N", 0.5, 0.0, 0.5219], ["N", 0.6667, 0.3333, 0.5219], ["N", 0.8333, 0.6667, 0.5219], ["N", 0.8333, 0.1667, 0.5219], ["Ga", 0.0, 0.5, 0.4808], ["Ga", 0.1667, 0.8333, 0.4808], ["Ga", 0.0, 0.0, 0.4808], ["Ga", 0.1667, 0.3333, 0.4808], ["Ga", 0.3333, 0.6667, 0.4808], ["Ga", 0.3333, 0.1667, 0.4808], ["Ga", 0.5, 0.5, 0.4808], ["Ga", 0.6667, 0.8333, 0.4808], ["Ga", 0.5, 0.0, 0.4808], ["Ga", 0.6667, 0.3333, 0.4808], ["Ga", 0.8333, 0.6667, 0.4808], ["Ga", 0.8333, 0.1667, 0.4808], ["N", 0.1667, 0.6667, 0.4673], ["N", 0.3333, 1.0, 0.4673], ["N", 0.1667, 0.1667, 0.4673], ["N", 0.3333, 0.5, 0.4673], ["N", 0.5, 0.8333, 0.4673], ["N", 0.5, 0.3333, 0.4673], ["N", 0.6667, 0.6667, 0.4673], ["N", 0.8333, 1.0, 0.4673], ["N", 0.6667, 0.1667, 0.4673], ["N", 0.8333, 0.5, 0.4673], ["N", 0.0, 0.8333, 0.4673], ["N", 1.0, 0.3333, 0.4673], ["Ga", 0.1667, 0.6667, 0.4262], ["Ga", 0.3333, 1.0, 0.4262], ["Ga", 0.1667, 0.1667, 0.4262], ["Ga", 0.3333, 0.5, 0.4262], ["Ga", 0.5, 0.8333, 0.4262], ["Ga", 0.5, 0.3333, 0.4262], ["Ga", 0.6667, 0.6667, 0.4262], ["Ga", 0.8333, 1.0, 0.4262], ["Ga", 0.6667, 0.1667, 0.4262], ["Ga", 0.8333, 0.5, 0.4262], ["Ga", 0.0, 0.8333, 0.4262], ["Ga", 1.0, 0.3333, 0.4262], ["N", 0.0, 0.5, 0.4127], ["N", 0.1667, 0.8333, 0.4127], ["N", 0.0, 0.0, 0.4127], ["N", 0.1667, 0.3333, 0.4127], ["N", 0.3333, 0.6667, 0.4127], ["N", 0.3333, 0.1667, 0.4127], ["N", 0.5, 0.5, 0.4127], ["N", 0.6667, 0.8333, 0.4127], ["N", 0.5, 0.0, 0.4127], ["N", 0.6667, 0.3333, 0.4127], ["N", 0.8333, 0.6667, 0.4127], ["N", 0.8333, 0.1667, 0.4127], ["Ga", 0.0, 0.5, 0.3715], ["Ga", 0.1667, 0.8333, 0.3715], ["Ga", 0.0, 0.0, 0.3715], ["Ga", 0.1667, 0.3333, 0.3715], ["Ga", 0.3333, 0.6667, 0.3715], ["Ga", 0.3333, 0.1667, 0.3715], ["Ga", 0.5, 0.5, 0.3715], ["Ga", 0.6667, 0.8333, 0.3715], ["Ga", 0.5, 0.0, 0.3715], ["Ga", 0.6667, 0.3333, 0.3715], ["Ga", 0.8333, 0.6667, 0.3715], ["Ga", 0.8333, 0.1667, 0.3715], ["N", 0.1667, 0.6667, 0.3581], ["N", 0.3333, 1.0, 0.3581], ["N", 0.1667, 0.1667, 0.3581], ["N", 0.3333, 0.5, 0.3581], ["N", 0.5, 0.8333, 0.3581], ["N", 0.5, 0.3333, 0.3581], ["N", 0.6667, 0.6667, 0.3581], ["N", 0.8333, 1.0, 0.3581], ["N", 0.6667, 0.1667, 0.3581], ["N", 0.8333, 0.5, 0.3581], ["N", 0.0, 0.8333, 0.3581], ["N", 1.0, 0.3333, 0.3581], ["H", 0.3333, 1.0, 0.3366], ["H", 0.1667, 0.1667, 0.3366], ["H", 0.3333, 0.5, 0.3366], ["H", 0.5, 0.8333, 0.3366], ["H", 0.6667, 0.6667, 0.3366], ["H", 0.6667, 0.1667, 0.3366], ["H", 0.8333, 0.5, 0.3366], ["H", 0.0, 0.8333, 0.3366], ["H", 1.0, 0.3333, 0.3366], ["Ga", 0.9951, 0.4929, 0.0003], ["Ga", 0.1644, 0.8251, 0.0026], ["Ga", 0.9979, 0.9953, 0.9993], ["Ga", 0.1638, 0.3275, 0.9996], ["Ga", 0.3306, 0.6607, 0.0006], ["Ga", 0.3301, 0.1625, 0.9998], ["Ga", 0.499, 0.4964, 0.0], ["Ga", 0.6652, 0.8298, 0.9995], ["Ga", 0.4957, 0.9959, 0.0005], ["Ga", 0.6641, 0.329, 0.0016], ["Ga", 0.8351, 0.6685, 0.9998], ["Ga", 0.8331, 0.1615, 0.0007], ["N", 0.1629, 0.6569, 0.0143], ["N", 0.331, 0.9967, 0.0143], ["N", 0.1633, 0.1611, 0.0134], ["N", 0.3315, 0.4941, 0.013], ["N", 0.4975, 0.8297, 0.0136], ["N", 0.4971, 0.3286, 0.0136], ["N", 0.6658, 0.6638, 0.0132], ["N", 0.8317, 0.9952, 0.0135], ["N", 0.665, 0.162, 0.0131], ["N", 0.8311, 0.4994, 0.0135], ["N", 0.999, 0.8315, 0.0137], ["N", 0.9986, 0.3289, 0.0139], ["Ga", 0.1663, 0.6649, 0.055], ["Ga", 0.3335, 0.0002, 0.0549], ["Ga", 0.1662, 0.1658, 0.0543], ["Ga", 0.333, 0.499, 0.0543], ["Ga", 0.5, 0.833, 0.0545], ["Ga", 0.4993, 0.3326, 0.0546], ["Ga", 0.6667, 0.6665, 0.0543], ["Ga", 0.8333, 0.9992, 0.0544], ["Ga", 0.6666, 0.1658, 0.0546], ["Ga", 0.8336, 0.5006, 0.0546], ["Ga", 0.9995, 0.8335, 0.0547], ["Ga", 0.0003, 0.333, 0.0546], ["N", 0.0, 0.5, 0.0681], ["N", 0.1667, 0.8333, 0.0681], ["N", 0.0, 0.0, 0.0681], ["N", 0.1667, 0.3333, 0.0681], ["N", 0.3333, 0.6667, 0.0681], ["N", 0.3333, 0.1667, 0.0681], ["N", 0.5, 0.5, 0.0681], ["N", 0.6667, 0.8333, 0.0681], ["N", 0.5, 0.0, 0.0681], ["N", 0.6667, 0.3333, 0.0681], ["N", 0.8333, 0.6667, 0.0681], ["N", 0.8333, 0.1667, 0.0681], ["Ga", 0.0, 0.5, 0.1092], ["Ga", 0.1667, 0.8333, 0.1092], ["Ga", 0.0, 0.0, 0.1092], ["Ga", 0.1667, 0.3333, 0.1092], ["Ga", 0.3333, 0.6667, 0.1092], ["Ga", 0.3333, 0.1667, 0.1092], ["Ga", 0.5, 0.5, 0.1092], ["Ga", 0.6667, 0.8333, 0.1092], ["Ga", 0.5, 0.0, 0.1092], ["Ga", 0.6667, 0.3333, 0.1092], ["Ga", 0.8333, 0.6667, 0.1092], ["Ga", 0.8333, 0.1667, 0.1092], ["N", 0.1667, 0.6667, 0.1227], ["N", 0.3333, 1.0, 0.1227], ["N", 0.1667, 0.1667, 0.1227], ["N", 0.3333, 0.5, 0.1227], ["N", 0.5, 0.8333, 0.1227], ["N", 0.5, 0.3333, 0.1227], ["N", 0.6667, 0.6667, 0.1227], ["N", 0.8333, 1.0, 0.1227], ["N", 0.6667, 0.1667, 0.1227], ["N", 0.8333, 0.5, 0.1227], ["N", 0.0, 0.8333, 0.1227], ["N", 1.0, 0.3333, 0.1227], ["Ga", 0.1667, 0.6667, 0.1638], ["Ga", 0.3333, 1.0, 0.1638], ["Ga", 0.1667, 0.1667, 0.1638], ["Ga", 0.3333, 0.5, 0.1638], ["Ga", 0.5, 0.8333, 0.1638], ["Ga", 0.5, 0.3333, 0.1638], ["Ga", 0.6667, 0.6667, 0.1638], ["Ga", 0.8333, 1.0, 0.1638], ["Ga", 0.6667, 0.1667, 0.1638], ["Ga", 0.8333, 0.5, 0.1638], ["Ga", 0.0, 0.8333, 0.1638], ["Ga", 1.0, 0.3333, 0.1638], ["N", 0.0, 0.5, 0.1773], ["N", 0.1667, 0.8333, 0.1773], ["N", 0.0, 0.0, 0.1773], ["N", 0.1667, 0.3333, 0.1773], ["N", 0.3333, 0.6667, 0.1773], ["N", 0.3333, 0.1667, 0.1773], ["N", 0.5, 0.5, 0.1773], ["N", 0.6667, 0.8333, 0.1773], ["N", 0.5, 0.0, 0.1773], ["N", 0.6667, 0.3333, 0.1773], ["N", 0.8333, 0.6667, 0.1773], ["N", 0.8333, 0.1667, 0.1773], ["Ga", 0.0, 0.5, 0.2185], ["Ga", 0.1667, 0.8333, 0.2185], ["Ga", 0.0, 0.0, 0.2185], ["Ga", 0.1667, 0.3333, 0.2185], ["Ga", 0.3333, 0.6667, 0.2185], ["Ga", 0.3333, 0.1667, 0.2185], ["Ga", 0.5, 0.5, 0.2185], ["Ga", 0.6667, 0.8333, 0.2185], ["Ga", 0.5, 0.0, 0.2185], ["Ga", 0.6667, 0.3333, 0.2185], ["Ga", 0.8333, 0.6667, 0.2185], ["Ga", 0.8333, 0.1667, 0.2185], ["N", 0.1667, 0.6667, 0.2319], ["N", 0.3333, 1.0, 0.2319], ["N", 0.1667, 0.1667, 0.2319], ["N", 0.3333, 0.5, 0.2319], ["N", 0.5, 0.8333, 0.2319], ["N", 0.5, 0.3333, 0.2319], ["N", 0.6667, 0.6667, 0.2319], ["N", 0.8333, 1.0, 0.2319], ["N", 0.6667, 0.1667, 0.2319], ["N", 0.8333, 0.5, 0.2319], ["N", 0.0, 0.8333, 0.2319], ["N", 1.0, 0.3333, 0.2319], ["H", 0.3333, 1.0, 0.2534], ["H", 0.1667, 0.1667, 0.2534], ["H", 0.3333, 0.5, 0.2534], ["H", 0.5, 0.8333, 0.2534], ["H", 0.6667, 0.6667, 0.2534], ["H", 0.6667, 0.1667, 0.2534], ["H", 0.8333, 0.5, 0.2534], ["H", 0.0, 0.8333, 0.2534], ["H", 1.0, 0.3333, 0.2534], ["O", 0.824, 0.1695, 0.6298], ["Hf", 0.5291, 0.7408, 0.7131], ["O", 0.5216, 0.238, 0.8068], ["O", 0.8415, 0.4589, 0.6791], ["O", 0.1149, 0.6459, 0.8171], ["O", 0.1318, 0.1032, 0.8466], ["O", 0.3399, 0.6011, 0.7245], ["Hf", 0.4902, 0.822, 0.9423], ["O", 0.5327, 0.1944, 0.737], ["Hf", 0.8164, 0.3308, 0.647], ["O", 0.18, 0.501, 0.7781], ["O", 0.6498, 0.8282, 0.9612], ["Ca", 0.3363, 0.3496, 0.9296], ["O", 0.5702, 0.8144, 0.7996], ["O", 0.8474, 0.1703, 0.9616], ["O", 0.5711, 0.5104, 0.8491], ["O", 0.8453, 0.573, 0.8501], ["Hf", 0.003, 0.1595, 0.9372], ["O", 0.3198, 0.3218, 0.7569], ["Hf", 0.235, 0.5523, 0.8186], ["Hf", 0.1189, 0.4304, 0.883], ["O", 0.9591, 0.8784, 0.8777], ["O", 0.804, 0.3814, 0.8051], ["Ca", 0.1472, 0.6295, 0.9358], ["O", 0.7959, 0.443, 0.9115], ["Hf", 0.1632, 0.0281, 0.8827], ["Hf", 0.2877, 0.973, 0.9416], ["O", 0.3413, 0.175, 0.6299], ["Hf", 0.8966, 0.8377, 0.9265], ["O", 0.3233, 0.8303, 0.9174], ["O", 0.8425, 0.8602, 0.7504], ["Ca", 0.7148, 0.1779, 0.8311], ["O", 0.6459, 0.3131, 0.8596], ["O", 0.5629, 0.644, 0.7497], ["O", 0.0981, 0.8988, 0.9201], ["O", 0.1395, 0.1683, 0.9073], ["O", 0.654, 0.328, 0.6287], ["O", 0.4935, 0.0104, 0.6315], ["O", 0.6335, 0.8226, 0.6278], ["O", 0.1333, 0.3926, 0.8428], ["Hf", 0.7046, 0.9801, 0.8849], ["Hf", 0.6895, 0.3394, 0.7097], ["Ca", 0.8203, 0.8351, 0.6501], ["O", 0.9743, 0.471, 0.9617], ["O", 0.0031, 0.8416, 0.8231], ["O", 0.1543, 0.2995, 0.9613], ["Hf", 0.5722, 0.6811, 0.8273], ["O", 0.5356, 0.0128, 0.8676], ["Ca", 0.3182, 0.1655, 0.7237], ["O", 0.5126, 0.3082, 0.6859], ["O", 0.5293, 0.8137, 0.9006], ["O", 0.1648, 0.8076, 0.9646], ["O", 0.9759, 0.3085, 0.9127], ["O", 0.7363, 0.6543, 0.9096], ["Hf", 0.3522, 0.5078, 0.7599], ["Hf", 0.7057, 0.9352, 0.7731], ["O", 0.4691, 0.8025, 0.6776], ["O", 0.9754, 0.9859, 0.9599], ["Hf", 0.3588, 0.8122, 0.8761], ["Hf", 0.5576, 0.1911, 0.8921], ["O", 0.9637, 0.8211, 0.6832], ["Ca", 0.2986, 0.2027, 0.7975], ["O", 0.1458, 0.8351, 0.6301], ["O", 0.8094, 0.6487, 0.6296], ["O", 0.5132, 0.4839, 0.9613], ["O", 0.68, 0.338, 0.9621], ["O", 0.6404, 0.4335, 0.7736], ["O", 0.1312, 0.6186, 0.879], ["Ca", 0.9802, 0.5117, 0.7733], ["O", 0.833, 0.6791, 0.9598], ["Hf", 0.9888, 0.8764, 0.782], ["O", 0.2772, 0.4944, 0.9055], ["Hf", 0.6461, 0.2431, 0.7712], ["O", 0.3361, 0.6615, 0.9615], ["O", 0.3567, 0.089, 0.9026], ["O", 0.3287, 0.0193, 0.6796], ["Hf", 0.922, 0.9742, 0.8419], ["O", 0.3232, 0.1455, 0.9613], ["O", 0.1089, 0.0992, 0.703], ["Ca", 0.668, 0.0026, 0.6611], ["O", 0.9808, 0.4883, 0.6282], ["O", 0.7057, 0.6471, 0.8034], ["O", 0.8072, 0.3496, 0.744], ["O", 0.6831, 0.1386, 0.912], ["O", 0.7839, 0.9339, 0.6898], ["Hf", 0.9342, 0.935, 0.7105], ["O", 0.8489, 0.1047, 0.8561], ["Hf", 0.6708, 0.4462, 0.8165], ["Hf", 0.0471, 0.7176, 0.8465], ["O", 0.3116, 0.6591, 0.6287], ["O", 0.6094, 0.9098, 0.7374], ["O", 0.5412, 0.3692, 0.9081], ["O", 0.2256, 0.8839, 0.8635], ["O", 0.7137, 0.5294, 0.718], ["Hf", 0.4755, 0.1616, 0.6566], ["O", 0.6696, 0.1923, 0.6771], ["O", 0.3988, 0.5278, 0.8044], ["O", 0.9333, 0.6875, 0.766], ["O", 0.7003, 0.1038, 0.7858], ["O", 0.9866, 0.0089, 0.6282], ["Hf", 0.8272, 0.3158, 0.9379], ["O", 0.7069, 0.8362, 0.8552], ["O", 0.4712, 0.9782, 0.9611], ["O", 0.838, 0.9797, 0.9141], ["O", 0.386, 0.6935, 0.8465], ["O", 0.4845, 0.5084, 0.6287], ["Ca", 0.3116, 0.8347, 0.6558], ["Hf", 0.6963, 0.5095, 0.8792], ["Hf", 0.4763, 0.6657, 0.6475], ["O", 0.8866, 0.978, 0.8], ["Ca", 0.1483, 0.0293, 0.6577], ["O", 0.5778, 0.6447, 0.6811], ["Hf", 0.7267, 0.6138, 0.7544], ["Ca", 0.9817, 0.6626, 0.6559], ["O", 0.1686, 0.0176, 0.7697], ["Hf", 0.6765, 0.4997, 0.9417], ["Ca", 0.6385, 0.5022, 0.661]]}, "structure_after_r2scan": {"lattice_angstrom": [[9.567, 5.524, 0.0], [-9.567, 5.524, 0.0], [0.0, 0.0, 47.556]], "sites_fractional": [["Ga", 0.0009, 0.5064, 0.5893], ["Ga", 0.1629, 0.8391, 0.5918], ["Ga", 0.9974, 0.0022, 0.5905], ["Ga", 0.166, 0.3348, 0.5831], ["Ga", 0.3272, 0.6708, 0.5901], ["Ga", 0.3359, 0.1714, 0.5911], ["Ga", 0.5001, 0.5033, 0.591], ["Ga", 0.6625, 0.8359, 0.5881], ["Ga", 0.4989, 0.0057, 0.5918], ["Ga", 0.6652, 0.3375, 0.5889], ["Ga", 0.8312, 0.668, 0.5914], ["Ga", 0.8325, 0.1673, 0.5905], ["N", 0.1645, 0.6724, 0.5764], ["N", 0.3325, 0.0037, 0.5772], ["N", 0.1681, 0.1687, 0.5764], ["N", 0.3327, 0.5044, 0.5767], ["N", 0.4953, 0.8373, 0.5766], ["N", 0.4995, 0.3384, 0.5765], ["N", 0.665, 0.6691, 0.5765], ["N", 0.8304, 0.0025, 0.5762], ["N", 0.6663, 0.1698, 0.5768], ["N", 0.8322, 0.5029, 0.5762], ["N", 0.9964, 0.835, 0.5767], ["N", 0.999, 0.3359, 0.5764], ["Ga", 0.1666, 0.6683, 0.5356], ["Ga", 0.3332, 0.9998, 0.5362], ["Ga", 0.1671, 0.1648, 0.535], ["Ga", 0.3354, 0.5025, 0.535], ["Ga", 0.4993, 0.8347, 0.5357], ["Ga", 0.4998, 0.3339, 0.5356], ["Ga", 0.6674, 0.6669, 0.5357], ["Ga", 0.8332, 0.0004, 0.5354], ["Ga", 0.6659, 0.1664, 0.5358], ["Ga", 0.8329, 0.501, 0.5355], ["Ga", 0.9995, 0.8328, 0.536], ["Ga", 0.998, 0.3335, 0.5348], ["N", 0.0, 0.5, 0.5219], ["N", 0.1667, 0.8333, 0.5219], ["N", 0.0, 0.0, 0.5219], ["N", 0.1667, 0.3333, 0.5219], ["N", 0.3333, 0.6667, 0.5219], ["N", 0.3333, 0.1667, 0.5219], ["N", 0.5, 0.5, 0.5219], ["N", 0.6667, 0.8333, 0.5219], ["N", 0.5, 0.0, 0.5219], ["N", 0.6667, 0.3333, 0.5219], ["N", 0.8333, 0.6667, 0.5219], ["N", 0.8333, 0.1667, 0.5219], ["Ga", 0.0, 0.5, 0.4808], ["Ga", 0.1667, 0.8333, 0.4808], ["Ga", 0.0, 0.0, 0.4808], ["Ga", 0.1667, 0.3333, 0.4808], ["Ga", 0.3333, 0.6667, 0.4808], ["Ga", 0.3333, 0.1667, 0.4808], ["Ga", 0.5, 0.5, 0.4808], ["Ga", 0.6667, 0.8333, 0.4808], ["Ga", 0.5, 0.0, 0.4808], ["Ga", 0.6667, 0.3333, 0.4808], ["Ga", 0.8333, 0.6667, 0.4808], ["Ga", 0.8333, 0.1667, 0.4808], ["N", 0.1667, 0.6667, 0.4673], ["N", 0.3333, 1.0, 0.4673], ["N", 0.1667, 0.1667, 0.4673], ["N", 0.3333, 0.5, 0.4673], ["N", 0.5, 0.8333, 0.4673], ["N", 0.5, 0.3333, 0.4673], ["N", 0.6667, 0.6667, 0.4673], ["N", 0.8333, 1.0, 0.4673], ["N", 0.6667, 0.1667, 0.4673], ["N", 0.8333, 0.5, 0.4673], ["N", 0.0, 0.8333, 0.4673], ["N", 1.0, 0.3333, 0.4673], ["Ga", 0.1667, 0.6667, 0.4262], ["Ga", 0.3333, 1.0, 0.4262], ["Ga", 0.1667, 0.1667, 0.4262], ["Ga", 0.3333, 0.5, 0.4262], ["Ga", 0.5, 0.8333, 0.4262], ["Ga", 0.5, 0.3333, 0.4262], ["Ga", 0.6667, 0.6667, 0.4262], ["Ga", 0.8333, 1.0, 0.4262], ["Ga", 0.6667, 0.1667, 0.4262], ["Ga", 0.8333, 0.5, 0.4262], ["Ga", 0.0, 0.8333, 0.4262], ["Ga", 1.0, 0.3333, 0.4262], ["N", 0.0, 0.5, 0.4127], ["N", 0.1667, 0.8333, 0.4127], ["N", 0.0, 0.0, 0.4127], ["N", 0.1667, 0.3333, 0.4127], ["N", 0.3333, 0.6667, 0.4127], ["N", 0.3333, 0.1667, 0.4127], ["N", 0.5, 0.5, 0.4127], ["N", 0.6667, 0.8333, 0.4127], ["N", 0.5, 0.0, 0.4127], ["N", 0.6667, 0.3333, 0.4127], ["N", 0.8333, 0.6667, 0.4127], ["N", 0.8333, 0.1667, 0.4127], ["Ga", 0.0, 0.5, 0.3715], ["Ga", 0.1667, 0.8333, 0.3715], ["Ga", 0.0, 0.0, 0.3715], ["Ga", 0.1667, 0.3333, 0.3715], ["Ga", 0.3333, 0.6667, 0.3715], ["Ga", 0.3333, 0.1667, 0.3715], ["Ga", 0.5, 0.5, 0.3715], ["Ga", 0.6667, 0.8333, 0.3715], ["Ga", 0.5, 0.0, 0.3715], ["Ga", 0.6667, 0.3333, 0.3715], ["Ga", 0.8333, 0.6667, 0.3715], ["Ga", 0.8333, 0.1667, 0.3715], ["N", 0.1667, 0.6667, 0.3581], ["N", 0.3333, 1.0, 0.3581], ["N", 0.1667, 0.1667, 0.3581], ["N", 0.3333, 0.5, 0.3581], ["N", 0.5, 0.8333, 0.3581], ["N", 0.5, 0.3333, 0.3581], ["N", 0.6667, 0.6667, 0.3581], ["N", 0.8333, 1.0, 0.3581], ["N", 0.6667, 0.1667, 0.3581], ["N", 0.8333, 0.5, 0.3581], ["N", 0.0, 0.8333, 0.3581], ["N", 1.0, 0.3333, 0.3581], ["H", 0.3333, 1.0, 0.3366], ["H", 0.1667, 0.1667, 0.3366], ["H", 0.3333, 0.5, 0.3366], ["H", 0.5, 0.8333, 0.3366], ["H", 0.6667, 0.6667, 0.3366], ["H", 0.6667, 0.1667, 0.3366], ["H", 0.8333, 0.5, 0.3366], ["H", 0.0, 0.8333, 0.3366], ["H", 1.0, 0.3333, 0.3366], ["Ga", 0.0006, 0.4944, 0.0], ["Ga", 0.1673, 0.8275, 0.0025], ["Ga", 0.0004, 0.9962, 0.0005], ["Ga", 0.168, 0.3279, 0.9989], ["Ga", 0.3309, 0.6602, 0.9994], ["Ga", 0.3336, 0.1631, 0.0], ["Ga", 0.5023, 0.4967, 0.999], ["Ga", 0.6674, 0.8302, 0.9995], ["Ga", 0.4986, 0.9963, 0.0005], ["Ga", 0.6688, 0.3303, 0.0006], ["Ga", 0.8373, 0.6682, 0.0009], ["Ga", 0.8364, 0.1633, 0.9999], ["N", 0.1662, 0.6594, 0.0141], ["N", 0.3345, 0.9977, 0.0143], ["N", 0.1671, 0.162, 0.0136], ["N", 0.335, 0.4953, 0.0124], ["N", 0.4987, 0.8291, 0.0133], ["N", 0.5017, 0.3299, 0.0132], ["N", 0.6676, 0.6639, 0.0132], ["N", 0.8334, 0.9965, 0.0135], ["N", 0.6682, 0.1631, 0.0127], ["N", 0.8349, 0.4993, 0.0134], ["N", 0.0015, 0.832, 0.0142], ["N", 0.0026, 0.3292, 0.0136], ["Ga", 0.1668, 0.6651, 0.0548], ["Ga", 0.3339, 0.0004, 0.0549], ["Ga", 0.1667, 0.1663, 0.0544], ["Ga", 0.3334, 0.4992, 0.0539], ["Ga", 0.4996, 0.8326, 0.0542], ["Ga", 0.5001, 0.333, 0.0543], ["Ga", 0.6664, 0.6663, 0.0543], ["Ga", 0.8331, 0.9995, 0.0544], ["Ga", 0.6669, 0.1661, 0.0543], ["Ga", 0.8339, 0.5003, 0.0545], ["Ga", 1.0, 0.8335, 0.055], ["Ga", 0.0008, 0.3329, 0.0544], ["N", 0.0, 0.5, 0.0681], ["N", 0.1667, 0.8333, 0.0681], ["N", 0.0, 0.0, 0.0681], ["N", 0.1667, 0.3333, 0.0681], ["N", 0.3333, 0.6667, 0.0681], ["N", 0.3333, 0.1667, 0.0681], ["N", 0.5, 0.5, 0.0681], ["N", 0.6667, 0.8333, 0.0681], ["N", 0.5, 0.0, 0.0681], ["N", 0.6667, 0.3333, 0.0681], ["N", 0.8333, 0.6667, 0.0681], ["N", 0.8333, 0.1667, 0.0681], ["Ga", 0.0, 0.5, 0.1092], ["Ga", 0.1667, 0.8333, 0.1092], ["Ga", 0.0, 0.0, 0.1092], ["Ga", 0.1667, 0.3333, 0.1092], ["Ga", 0.3333, 0.6667, 0.1092], ["Ga", 0.3333, 0.1667, 0.1092], ["Ga", 0.5, 0.5, 0.1092], ["Ga", 0.6667, 0.8333, 0.1092], ["Ga", 0.5, 0.0, 0.1092], ["Ga", 0.6667, 0.3333, 0.1092], ["Ga", 0.8333, 0.6667, 0.1092], ["Ga", 0.8333, 0.1667, 0.1092], ["N", 0.1667, 0.6667, 0.1227], ["N", 0.3333, 1.0, 0.1227], ["N", 0.1667, 0.1667, 0.1227], ["N", 0.3333, 0.5, 0.1227], ["N", 0.5, 0.8333, 0.1227], ["N", 0.5, 0.3333, 0.1227], ["N", 0.6667, 0.6667, 0.1227], ["N", 0.8333, 1.0, 0.1227], ["N", 0.6667, 0.1667, 0.1227], ["N", 0.8333, 0.5, 0.1227], ["N", 0.0, 0.8333, 0.1227], ["N", 1.0, 0.3333, 0.1227], ["Ga", 0.1667, 0.6667, 0.1638], ["Ga", 0.3333, 1.0, 0.1638], ["Ga", 0.1667, 0.1667, 0.1638], ["Ga", 0.3333, 0.5, 0.1638], ["Ga", 0.5, 0.8333, 0.1638], ["Ga", 0.5, 0.3333, 0.1638], ["Ga", 0.6667, 0.6667, 0.1638], ["Ga", 0.8333, 1.0, 0.1638], ["Ga", 0.6667, 0.1667, 0.1638], ["Ga", 0.8333, 0.5, 0.1638], ["Ga", 0.0, 0.8333, 0.1638], ["Ga", 1.0, 0.3333, 0.1638], ["N", 0.0, 0.5, 0.1773], ["N", 0.1667, 0.8333, 0.1773], ["N", 0.0, 0.0, 0.1773], ["N", 0.1667, 0.3333, 0.1773], ["N", 0.3333, 0.6667, 0.1773], ["N", 0.3333, 0.1667, 0.1773], ["N", 0.5, 0.5, 0.1773], ["N", 0.6667, 0.8333, 0.1773], ["N", 0.5, 0.0, 0.1773], ["N", 0.6667, 0.3333, 0.1773], ["N", 0.8333, 0.6667, 0.1773], ["N", 0.8333, 0.1667, 0.1773], ["Ga", 0.0, 0.5, 0.2185], ["Ga", 0.1667, 0.8333, 0.2185], ["Ga", 0.0, 0.0, 0.2185], ["Ga", 0.1667, 0.3333, 0.2185], ["Ga", 0.3333, 0.6667, 0.2185], ["Ga", 0.3333, 0.1667, 0.2185], ["Ga", 0.5, 0.5, 0.2185], ["Ga", 0.6667, 0.8333, 0.2185], ["Ga", 0.5, 0.0, 0.2185], ["Ga", 0.6667, 0.3333, 0.2185], ["Ga", 0.8333, 0.6667, 0.2185], ["Ga", 0.8333, 0.1667, 0.2185], ["N", 0.1667, 0.6667, 0.2319], ["N", 0.3333, 1.0, 0.2319], ["N", 0.1667, 0.1667, 0.2319], ["N", 0.3333, 0.5, 0.2319], ["N", 0.5, 0.8333, 0.2319], ["N", 0.5, 0.3333, 0.2319], ["N", 0.6667, 0.6667, 0.2319], ["N", 0.8333, 1.0, 0.2319], ["N", 0.6667, 0.1667, 0.2319], ["N", 0.8333, 0.5, 0.2319], ["N", 0.0, 0.8333, 0.2319], ["N", 1.0, 0.3333, 0.2319], ["H", 0.3333, 1.0, 0.2534], ["H", 0.1667, 0.1667, 0.2534], ["H", 0.3333, 0.5, 0.2534], ["H", 0.5, 0.8333, 0.2534], ["H", 0.6667, 0.6667, 0.2534], ["H", 0.6667, 0.1667, 0.2534], ["H", 0.8333, 0.5, 0.2534], ["H", 0.0, 0.8333, 0.2534], ["H", 1.0, 0.3333, 0.2534], ["O", 0.8353, 0.1832, 0.629], ["Hf", 0.5557, 0.7742, 0.7131], ["O", 0.549, 0.276, 0.8048], ["O", 0.8591, 0.4716, 0.6791], ["O", 0.1443, 0.6684, 0.8167], ["O", 0.147, 0.1169, 0.8489], ["O", 0.3651, 0.6409, 0.7249], ["Hf", 0.4901, 0.817, 0.9422], ["O", 0.5537, 0.2164, 0.7385], ["Hf", 0.8298, 0.3447, 0.647], ["O", 0.2009, 0.521, 0.7767], ["O", 0.6528, 0.8268, 0.9612], ["Ca", 0.3513, 0.3219, 0.9285], ["O", 0.5899, 0.8215, 0.798], ["O", 0.8546, 0.1749, 0.9609], ["O", 0.6102, 0.5295, 0.8484], ["O", 0.8768, 0.5842, 0.848], ["Hf", 0.0103, 0.1595, 0.9377], ["O", 0.3485, 0.3567, 0.7519], ["Hf", 0.244, 0.5588, 0.8178], ["Hf", 0.1461, 0.4103, 0.8822], ["O", 0.9825, 0.8654, 0.8693], ["O", 0.8418, 0.4132, 0.8017], ["Ca", 0.1196, 0.6463, 0.9315], ["O", 0.8536, 0.4871, 0.9133], ["Hf", 0.1729, 0.0245, 0.8829], ["Hf", 0.3008, 0.9773, 0.9411], ["O", 0.3532, 0.1872, 0.6293], ["Hf", 0.9006, 0.8359, 0.93], ["O", 0.3349, 0.838, 0.9174], ["O", 0.8654, 0.8918, 0.7484], ["Ca", 0.8453, 0.2596, 0.8308], ["O", 0.6886, 0.3244, 0.8591], ["O", 0.5896, 0.6685, 0.7473], ["O", 0.0962, 0.8861, 0.9188], ["O", 0.1382, 0.1487, 0.909], ["O", 0.6661, 0.3407, 0.6287], ["O", 0.5034, 0.023, 0.6308], ["O", 0.6426, 0.8326, 0.6274], ["O", 0.1088, 0.3951, 0.8395], ["Hf", 0.7156, 0.9778, 0.8834], ["Hf", 0.7061, 0.3518, 0.7102], ["Ca", 0.8291, 0.8461, 0.6501], ["O", 0.9921, 0.4758, 0.9618], ["O", 0.0426, 0.8741, 0.8166], ["O", 0.1666, 0.296, 0.9608], ["Hf", 0.5856, 0.6876, 0.8266], ["O", 0.5444, 0.0037, 0.8677], ["Ca", 0.3383, 0.186, 0.7218], ["O", 0.5258, 0.321, 0.686], ["O", 0.5383, 0.8094, 0.9008], ["O", 0.1699, 0.8196, 0.9646], ["O", 0.0007, 0.3156, 0.9133], ["O", 0.7505, 0.6587, 0.9094], ["Hf", 0.3793, 0.539, 0.7587], ["Hf", 0.7296, 0.9592, 0.7742], ["O", 0.486, 0.8227, 0.677], ["O", 0.9808, 0.9862, 0.9613], ["Hf", 0.3677, 0.798, 0.8767], ["Hf", 0.5686, 0.1812, 0.8869], ["O", 0.9776, 0.8419, 0.6829], ["Ca", 0.3389, 0.251, 0.793], ["O", 0.1567, 0.8458, 0.6299], ["O", 0.8206, 0.66, 0.6299], ["O", 0.5231, 0.4826, 0.9604], ["O", 0.6968, 0.3445, 0.9612], ["O", 0.6855, 0.4629, 0.7713], ["O", 0.1842, 0.6066, 0.8851], ["Ca", 0.0083, 0.5419, 0.7687], ["O", 0.8403, 0.6801, 0.9611], ["Hf", 0.0218, 0.915, 0.7769], ["O", 0.3162, 0.4374, 0.894], ["Hf", 0.6754, 0.2633, 0.7721], ["O", 0.3313, 0.6599, 0.9603], ["O", 0.3682, 0.1008, 0.9024], ["O", 0.3415, 0.0338, 0.679], ["Hf", 0.9439, 0.9841, 0.8403], ["O", 0.3354, 0.1474, 0.9615], ["O", 0.1274, 0.125, 0.6999], ["Ca", 0.6798, 0.0182, 0.6594], ["O", 0.9907, 0.5017, 0.6276], ["O", 0.7287, 0.6672, 0.8017], ["O", 0.8308, 0.361, 0.7424], ["O", 0.704, 0.1571, 0.9092], ["O", 0.7965, 0.9544, 0.6888], ["Hf", 0.9528, 0.9643, 0.7087], ["O", 0.8789, 0.1123, 0.8584], ["Hf", 0.7055, 0.4748, 0.8149], ["Hf", 0.0645, 0.7507, 0.8423], ["O", 0.3227, 0.6708, 0.6289], ["O", 0.6354, 0.9409, 0.7383], ["O", 0.5805, 0.3701, 0.9069], ["O", 0.239, 0.8774, 0.8645], ["O", 0.7334, 0.5454, 0.7164], ["Hf", 0.4889, 0.177, 0.6562], ["O", 0.6817, 0.2055, 0.6768], ["O", 0.4115, 0.5272, 0.8035], ["O", 0.9658, 0.7242, 0.7614], ["O", 0.7342, 0.1298, 0.7888], ["O", 0.9954, 0.0183, 0.6277], ["Hf", 0.846, 0.3275, 0.9365], ["O", 0.7245, 0.8468, 0.8534], ["O", 0.4773, 0.9787, 0.961], ["O", 0.8465, 0.9735, 0.9134], ["O", 0.4043, 0.6927, 0.8446], ["O", 0.496, 0.521, 0.6293], ["Ca", 0.324, 0.8491, 0.6559], ["Hf", 0.7312, 0.5167, 0.8788], ["Hf", 0.4874, 0.6784, 0.6481], ["O", 0.9156, 0.0053, 0.7985], ["Ca", 0.1614, 0.044, 0.6566], ["O", 0.5972, 0.6673, 0.6811], ["Hf", 0.7541, 0.6392, 0.7522], ["Ca", 0.9937, 0.6765, 0.6565], ["O", 0.1995, 0.0598, 0.7647], ["Hf", 0.6885, 0.5035, 0.9409], ["Ca", 0.653, 0.5188, 0.663]]}, "definitions": "The barrier for holes is the channel's valence edge less the insulator's, and that for electrons is the insulator's conduction edge less the channel's. By our own rule, the glass's valence edge passes over one filled level for every 20 anions, which in oxides usually puts it 0.2 to 0.7 eV under the highest, and with nitrogen can put it further. Its conduction edge passes over up to as many empty levels that are spread over fewer than ten atoms.", "run_times": ["r²SCAN and HSE06 on the channel's crystal (4 atoms): 11 s on 16 vCPUs (Intel Xeon).", "melt, quench and vibrations of the glass with PET-MAD, 6 runs (100 atoms): 1,491 to 6,026 s each on 4 vCPUs (AMD EPYC).", "r²SCAN relaxation of the glass in the DFT code, 6 runs (100 atoms): 121 to 696 s each on 16 vCPUs (AMD EPYC).", "levels of the glass in the DFT code, once with HSE06 and twice with dielectric-dependent PBE0, 6 runs (100 atoms): 595 to 1,280 s each on 16 vCPUs (AMD EPYC, Intel Xeon).", "melt and quench of the insulator on the channel with PET-MAD, 10 runs (285 atoms): 694 to 2,800 s each on 16 vCPUs (AMD EPYC, Intel Xeon).", "r²SCAN relaxation of the stack in the DFT code, 10 runs (375 atoms): 449 to 1,456 s each on 16 vCPUs (AMD EPYC, Intel Xeon)."]}